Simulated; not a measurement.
{"formula": "Cs2Sc2PaSe6", "space_group": "C2/m", "property": "refractive index and optical absorption", "method": {"name": "r²SCAN+rVV10 by independent particles, moved to HSE06's gap, without excitons, local fields, phonons or spin–orbit coupling", "program": "dft", "known_error": "We have no test on magnets, and in our tests on 54 other crystals with direct gaps over 1.2 eV, it missed the refractive index measured below the gap by 3% on average."}, "notes": ["Spin–orbit coupling, which is left out, splits a partly filled f shell, and may change the gap and this spectrum markedly.", "The onsets share the error of HSE06's gap. We have no test on such magnets, and in our tests on four magnetic dioxides of actinides HSE06 missed the measured gap by 0.3 eV on average.", "Coordinates of k are in the reciprocal axes of the conventional cell.", "The remaining notes are on the crystal's structure and ground state.", "Few compounds of Pa have been made, so a missing competing phase is likelier than usual.", "A partly filled 5f shell has several states in r²SCAN, and a calculation can end in one that is up to 0.1 eV per atom above the lowest, with another gap and another ranking of the magnetic orders.", "r²SCAN puts the filled 5f levels of protactinium too high and the empty ones too low, so the real gap may be much wider than r²SCAN's.", "With spin–orbit coupling a gap in r²SCAN+rVV10 is usually too narrow, so it needn't be nearer the real one than the gap without.", "r²SCAN+rVV10 can choose the wrong magnetic order, or give one to a crystal that really has none."], "caution": "Some of these results are doubtful; see the notes after them.", "structure": {"cell": {"a": 6.946, "b": 12.103, "c": 8.766, "beta": 105.07}, "sites": [["Cs", "4g", 0, 0.1648, 0], ["Sc", "4h", 0, 0.3332, 0.5], ["Pa", "2c", 0, 0, 0.5], ["Se", "4i", 0.2889, 0, 0.3197], ["Se", "8j", 0.232, 0.1724, 0.6794]], "relaxed_in": "r²SCAN+rVV10", "starting_structure": "a calculated one from the Alexandria database"}, "values": {"refractive_index_at_long_wavelengths": 2.26, "electronic_permittivity": 5.09, "refractive_index_at_589_nm": 2.36, "refractive_index_at_589_nm_by_polarisation": {"nearly perpendicular to the ab plane": 2.22, "at 7° from a": 2.42, "along b": 2.44}, "birefringence_at_long_wavelengths": 0.183, "birefringence_at_589_nm": 0.229, "abbe_number": null, "onset_of_direct_absorption_at_1_per_μm_eV": 1.86, "onset_above_band_gap_eV": 0.03, "onset_of_direct_absorption_at_10_per_μm_eV": 4.07, "direct_absorption_at_589_nm_per_μm": 5.2, "efficiency_of_an_ideal_solar_cell_0.5_μm_thick_by_direct_absorption_percent": 20.3}, "ground_state": {"method": "r²SCAN+rVV10", "program": "dft", "energy_above_hull_meV_per_atom": 2, "magnetic_order": "ferromagnetic", "kind_of_order_is_decided_in_this_method": false}, "notes_on_the_results": {"notes": ["Every transition is moved up by 1.38 eV, which makes the least direct gap 1.84 eV, as in HSE06. That is also its band gap, to within 0.02 eV.", "The transition across r²SCAN+rVV10's least direct gap, at the zone-boundary point k = (0.5, 0.5, −0.5), is weak: its Kane energy 2|p|²/m is 0.02 eV, as a mean over polarisations. The first transition at that point whose mean Kane energy is 1 eV or more lies 2.23 eV higher.", "Some polarisation reaches 1 per μm at 1.85 eV, but from 2.95 to 3.80 eV none does, and only at 3.85 eV do they all. The first polarisation lies along b and the last nearly perpendicular to the ab plane, 90° apart. In between, the strongest absorption falls back to 0.09 per μm, at 3.08 eV.", "Up to 9 eV, the mean ε₂, smoothed by 0.1 eV, has peaks of 0.95 at 2.1 eV, 8.6 at 4.4 eV, 6.3 at 6.5 eV and 6.0 at 8.3 eV.", "Light of 589 nm lies above the direct gap, so the index there is the real part of a complex one, which we haven't tested and which can change fast with the wavelength. The mean index doesn't rise from 656 nm to 486, where it is 2.51 and 2.34, so it has no Abbe number.", "Sunlight (AM1.5G) offers 18.7 mA/cm² above the band gap of 1.83 eV, of which a film 500 nm thick on a mirror, with no reflection at its front, absorbs 14.4. With only the radiative loss of a perfect absorber with that gap, a film's efficiency would be 20.3%. That is as uncertain as the absorption near the edge.", "The shift exceeds the gap that it corrects, so the strength of the absorption near the edge is uncertain. Where that absorption is strong, the index is uncertain too, even at long wavelengths. In a magnet one shift for all transitions is crude, and those within an ion's own shell, which colour many such crystals, are missing. With Pa, spin–orbit coupling could lower the edge by anything from almost nothing to about 1.2 eV, and no value from this spectrum is corrected for that. If p, d or f levels of Pa form a band edge, spin–orbit coupling mixes them, which can brighten a weak or forbidden transition, though not one that parity forbids, and can shrink the spread between polarisations. r²SCAN+rVV10 misplaces the f levels of Pa, so the transitions from or to them are unreliable.", "A weaker band lies below the main absorption, and the onset at 1 per μm may be either's.", "The remaining notes are on the crystal's structure and ground state.", "The ground state's moments on protactinium are the spins alone, without the orbital moments that spin–orbit coupling brings. The real moments on protactinium, and their order, may be quite different, or they may vanish.", "The magnetic order is undecided, since the lowest states are too close to rank with confidence."]}, "run_times": {"this_property": ["HSE06 single point with band energies, 2 runs (11 atoms, 3×3×3 k-mesh, bands at 5 k-points, spin-polarised): 5.6 to 6.8 min each on 16 vCPUs (Intel Xeon).", "PBEsol+U single point, 2 runs (11 atoms, 12 k-points, spin-polarised): 16 s to 3.3 min each on 4 vCPUs (Intel Xeon).", "PBEsol+U search for the lowest filling of the orbitals (11 atoms, 12 k-points, spin-polarised, light settings): 1.8 min on 4 vCPUs (Intel Xeon).", "r²SCAN+rVV10 single point with independent-particle optics, 2 runs (11 atoms, 144 k-points, spin-polarised): 87 s (1 k-point for the optics, 37 empty bands) and 39 min (84 empty bands, k·p interpolation between the k-points) on 16 vCPUs (Intel Xeon).", "Together these used 14 vCPU-hours."]}}